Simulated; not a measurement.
{"formula": "AcMg2TaN4", "space_group": "Pmn2_1", "property": "relaxed structure and formation energy", "method": {"name": "r²SCAN", "program": "dft", "known_error": "On compounds other than oxides and halides in our tests, it missed measured formation enthalpies by 0.06 eV per atom and volumes by 1.6% on average."}, "notes": ["A learned potential took the relaxation's first steps, and DFT finished it. No distortion of lower symmetry was looked for, except any that an order of spins or orbitals brings, so the crystal may be unstable against one.", "The values with spin–orbit coupling rest on a further run, with no atom moved. All the others leave it out.", "The hull is built from a list of measured and predicted phases of these elements, in the same method. Most of those were relaxed by a learned potential and then loosely by DFT, which in a few left the potential's cell as it was.", "In our tests the cohesive energies of 22 transition metals missed by 0.4 eV per atom on average, and a compound carries its elements' errors in proportion.", "A label such as N1 counts that element's sites, in the structure's order.", "The formation energy is relative to hcp Mg, fcc Ac, bcc Ta and N₂ molecules.", "Our list of phases has no other structure of this formula, so none was compared.", "Actinium has no stable isotope, so this crystal is radioactive.", "The gap in r²SCAN is typically 20 to 30% too narrow, by our tests."], "values": {"formation_energy_eV_per_atom": -1.309, "energy_above_hull_meV_per_atom": 6, "cohesive_energy_eV_per_atom": 5.57, "band_gap_eV": 2.41, "gap_is_direct": false, "least_direct_gap_eV": 2.67, "density_g_per_cm3": 6.9, "volume_Å3_per_atom": 15.42, "magnetic_order": "none", "formation_energy_with_spin_orbit_eV_per_atom": -1.309, "band_gap_with_spin_orbit_eV": 2.37, "least_direct_gap_with_spin_orbit_eV": 2.56, "dimensions_of_bonding": 3, "is_polar": true, "nearest_neighbours_Å": {"Ta–N": 1.94, "Mg–N": 2.08, "Ac–N": 2.48}, "neighbours": {"Mg": "4 N (2 at 2.08, 1 at 2.15 and 1 at 2.21 Å) [MgN₄ tetrahedron, angles 104 to 126°]", "Ac": "5 N at 2.48 to 2.95 Å, 8 Mg at 3.39 to 3.58 Å and 4 Ta (1 at 3.53, 1 at 3.67 and 2 at 3.80 Å) [distorted AcN₅ trigonal bipyramid; 1 more N at 3.45 Å]", "Ta": "4 N (2 at 1.94, 1 at 1.95 and 1 at 1.97 Å), 8 Mg at 3.33 to 3.62 Å and 4 Ac (1 at 3.53, 1 at 3.67 and 2 at 3.80 Å) [TaN₄ tetrahedron, angles 102 to 112°]", "N1": "1 Ta at 1.97 Å, 2 Mg at 2.21 Å and 2 Ac at 2.66 and 2.95 Å", "N2": "1 Ta at 1.95 Å, 2 Mg at 2.15 Å and 1 Ac at 2.57 Å", "N3": "1 Ta at 1.94 Å, 2 Mg at 2.08 Å and 1 Ac at 2.48 Å"}, "shortest_distances_of_other_pairs_Å": {"Mg–Mg": 3.43}, "lowest_mixture_of_other_formulas": [{"formula": "Mg2TaN3", "space_group": "C2/m", "share_of_atoms": 0.75, "formation_energy_eV_per_atom": -1.323, "structure_is_by_analogy": true}, {"formula": "AcN", "space_group": "P6_3mc", "share_of_atoms": 0.25, "formation_energy_eV_per_atom": -1.291, "structure_is_from": "the Materials Project"}], "energy_above_that_mixture_meV_per_atom": 6}, "structure": {"cell": {"a": 7.595, "b": 5.827, "c": 5.576}, "sites": [["Mg", "4b", 0.2492, 0.171, 0], ["Ac", "2a", 0, 0.3091, 0.4876], ["Ta", "2a", 0, 0.7004, 0.0045], ["N", "2a", 0, 0.3647, 0.9615], ["N", "2a", 0, 0.7315, 0.3527], ["N", "4b", 0.2083, 0.842, 0.8681]], "relaxed_in": "r²SCAN", "before_relaxation": {"source": "a calculated one from the Alexandria database", "space_group": "Pmn2_1", "cell": {"a": 7.592, "b": 5.925, "c": 5.608}, "sites": [["Mg", "4b", 0.2493, 0.1689, 0], ["Ac", "2a", 0, 0.3163, 0.4867], ["Ta", "2a", 0, 0.6989, 0.0042], ["N", "2a", 0, 0.3662, 0.9581], ["N", "2a", 0, 0.7275, 0.3529], ["N", "4b", 0.2103, 0.8412, 0.8704]]}}, "notes_on_the_results": {"notes": ["Through its 4 N, Mg shares an edge with 1 Ac, and corners with 4 Mg (Mg–N–Mg 111 to 125°), 3 Ac and 4 Ta. Through its 5 N, Ac shares edges with 2 Mg and 1 Ta, and corners with 6 Mg, 2 Ac (Ac–N–Ac 167°) and 3 Ta. Through its 4 N, Ta shares an edge with 1 Ac, and corners with 8 Mg and 3 Ac.", "No moments survive from a start with parallel spins.", "The band gap is indirect, from the zone-boundary point k = (0, 0.5, 0) to Γ. The least direct gap lies at Γ. Here k is in the reciprocal axes of the conventional cell."]}, "run_times": {"relaxation_and_ground_state": ["The learned potential PET-MAD, first guess at the structure, which DFT may not use (16 atoms): 11 s on 4 vCPUs (AMD EPYC).", "r²SCAN single point, 3 runs (16 atoms): from 21 s (24 k-points) to 1.7 min (36 k-points, spin-polarised) on 4 vCPUs (Intel Xeon), summing to 3.2 min.", "r²SCAN relaxation (16 atoms, 36 k-points, 8 steps): 3.5 min on 4 vCPUs (Intel Xeon).", "r²SCAN single point with band energies (16 atoms, 36 k-points, bands at 72 k-points): 11 s on 16 vCPUs (AMD EPYC).", "r²SCAN single point with band energies (16 atoms, 36 k-points, bands at 15 k-points): 35 s on 4 vCPUs (Intel Xeon).", "r²SCAN+SOC single point with band energies (16 atoms, 24 k-points, bands at 14 k-points): 57 s on 16 vCPUs (Intel Xeon).", "Together these used 48 vCPU-minutes."]}}